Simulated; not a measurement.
{"step": "WF6* + SiI3* → WF5* + SiFI3*", "face": "tetragonal WSi₂(112)", "about": "Part of a network of reactions for the thermal atomic layer deposition of WSi2 on itself. The slab was cut from the crystal at rev-vdW-DF2's lattice (a = 3.226, c = 7.858 Å), and is 8.4 Å thick, with its lowest 57% of atoms held and Si outermost. In rev-vdW-DF2 it had the lowest surface energy of 19 endings of 9 low-index faces that aren't polar, each in its smallest cell, at chemical potentials midway between those of the film's equilibria with its two neighbouring solids. In rev-vdW-DF2's tests of this slab with Cl, CO and an adatom, a finer k-mesh than the energies' moved an energy of adsorption by up to 0.005 eV (0.3%), a wider cell (where the site was the same) by 0.04 eV (2.4%), and more held layers by 0.09 eV (5.5%), where the percentages are of those energies' mean size. Its outer atoms shift off their symmetric places, in patterns that lie within 0.02 eV a cell of one another. The film is taken to be this form of the crystal, though it may grow in another, or be amorphous.", "method": "Plane-wave PAW DFT in our DFT code. rev-vdW-DF2 made the structures and vibrations, from starts that learned potentials proposed, and r²SCAN+rVV10, optB88-vdW and RPBE are single points on those structures. optB88-vdW is close kin to rev-vdW-DF2, so their agreement shows little, and RPBE has no dispersion, so it binds large fragments too weakly. A star marks what is adsorbed. Each fragment is alone in its cell on a clean face, where a film that grows is crowded and rough. Energies are electronic, with no zero-point energy unless they say so. The slab is W32Si80, with its lowest 64 atoms held, in a cell of 1.66 nm² by 27.5 Å, with a dipole correction. Its k-mesh is 2×2 shifted for structures and 3×3 shifted for energies, which are extrapolated from a Gaussian smearing of 0.2 eV. Each energy had a search for lower electronic states. rev-vdW-DF2's also tested for a magnet, and the other methods have spin only where it found one. Wavenumbers are with the slab held still, so by the reduced mass the stretch of a bond to one of its atoms is too low, by up to about half where that atom is much the lighter. Reactants and products are each at their lowest found, and apart, from runs that aren't among those timed here. For a metal complex that any cycle doses, a whole silane, H2, O2, O3 and N2O, that is only among the forms in which it lands from the gas. Atoms count as bonded within 1.22 times the sum of their covalent radii plus 0.1 Å, and hollows of different stacking aren't told apart.", "search": "The learned potential PET-MAD began 18 scans and 40 guesses with the bonds half made, and refined the lowest, which it also tried at 24 other places. Another learned potential climbed from 32 copies of the lowest tops. DFT tried 2 of the lowest paths, and a lower one may exist. Moves between sites and conformers are taken to be faster than the step. One calculator jumped between all these structures, which is the likely cause of any warning on its trajectory's energy.", "known_errors": ["Against 15 barriers of small molecules on Ru, Rh, Ir and NiAl, derived from measurements (three are those of functionals that match molecular beams, one of them RPBE), the mean absolute error was 0.41 eV (46% of the mean size) in rev-vdW-DF2, 0.50 (55%) in r²SCAN+rVV10, 0.35 (39%) in optB88-vdW and 0.16 (18%) in RPBE. On average rev-vdW-DF2 put the 7 from the gas 0.56 eV (77%) too low, the 5 splittings on the surface 0.29 eV (31%) too low and the 3 recombinations 0.28 eV (22%) too high. In rev-vdW-DF2, 29 differences between them of over 0.2 eV (0.87 on average) were 58% off, and 86% had the right sign. So rev-vdW-DF2 missed our pass mark (0.2 eV and 25%, with differences under 50% off and 85% right in sign). RPBE met it. Trends between faces are barely tested. No measured case had a halogen, a precursor or a large ligand, or was on Mo or a silicide.", "In all 26 whole reactions that were checked against tabulated enthalpies (of metal halides, carbonyls and RuO₄), all four methods put the way from the gaseous precursor to the film too far uphill, by a mean 1.6 to 1.9 eV a molecule (47% to 57% of the mean size). Their spread doesn't show this error, and how it's shared among the steps is unknown.", "A random 162 steps were searched again on PET-MAD alone, about three times as hard and from another seed. In rev-vdW-DF2 its top was over 0.1 eV lower (about 14% of a typical barrier) in 24, and that much higher in 11. Only 10 of the lower ones were converged saddles that lead to the products, and those were at most 0.5 eV lower.", "As a test of the program alone, VASP made r²SCAN+rVV10 single points on the same structures for 1099 steps of smaller fragments without spin. Its barriers differed from our DFT code's by a mean 0.004 eV (0.6% of their mean size), and by at most 0.03."], "outcome": "The top is a saddle that was converged on DFT's forces, with a negative curvature along its mode. DFT relaxations from its two sides gave the structures before and after it. Those could stop at 0.05 eV/Å, so either may be a shelf and no true minimum. It's the highest point of a path of several stages, not all of which DFT followed.", "top_above_the_reactants_eV": {"rev-vdW-DF2": 0.87, "r²SCAN+rVV10": 1.24, "optB88-vdW": 0.85, "RPBE": 1.17, "range": "0.39 eV, 38% of their mean size (0.39 eV without RPBE)"}, "reaction_energy_eV": {"rev-vdW-DF2": 0.18, "r²SCAN+rVV10": 0.36, "optB88-vdW": 0.24, "RPBE": 0.44, "range": "0.26 eV, 85% of their mean size (0.18 eV without RPBE)", "signs": "agree"}, "rates": {"about": "By transition-state theory, at kT/h over the highest in free energy of the top and the two sides, with no tunnelling, diffusion or count of equivalent paths. Where two fragments meet, a constant is per site, and is to be multiplied by both coverages. The adsorbate's atoms vibrate harmonically on a rigid slab, with imaginary modes and those under 50 cm⁻¹ raised to that, which understates the entropy of what is loosely bound.", "°C": [200, 300, 400], "forward": {"rev-vdW-DF2_zero_point_change_to_the_top_eV": 0.01, "rev-vdW-DF2_prefactor_over_the_top_at_300_°C_per_s": "2.5e+12", "log10_rate_constant_per_s": {"rev-vdW-DF2": [3.0, 4.7, 5.8], "r²SCAN+rVV10": [-0.9, 1.4, 3.0], "optB88-vdW": [3.3, 4.9, 6.0], "RPBE": [-0.1, 2.0, 3.6], "range": [4.2, 3.5, 3.0], "range_without_RPBE": [4.2, 3.5, 3.0]}}, "backward": {"rev-vdW-DF2_zero_point_change_to_the_top_eV": -0.02, "rev-vdW-DF2_prefactor_over_the_top_at_300_°C_per_s": "8.6e+12", "log10_rate_constant_per_s": {"rev-vdW-DF2": [5.7, 7.0, 7.9], "r²SCAN+rVV10": [3.7, 5.3, 6.4], "optB88-vdW": [6.6, 7.7, 8.5], "RPBE": [5.3, 6.7, 7.6], "range": [2.9, 2.4, 2.1], "range_without_RPBE": [2.9, 2.4, 2.1]}}}, "in_rev-vdW-DF2": {"apart": {"WF6*": "F to 1 Si (×2)", "SiI3*": "Si to 1 Si", "WF5*": "W to 1 Si and 1 W; F to 1 Si", "SiFI3*": "no bond to the slab"}, "along_the_path": {"before": {"eV_against_the_top_on_the_structures_mesh": -0.16, "parting_W1–F3_Å": 1.98, "forming_F3–Si9_Å": 3.17, "bonded": "W to 1 Si; Si to 1 Si"}, "top": {"eV_against_the_top_on_the_structures_mesh": 0.0, "parting_W1–F3_Å": 2.06, "forming_F3–Si9_Å": 2.35, "bonded": "W to 1 Si; Si to 1 Si; I to 1 Si"}, "after": {"eV_against_the_top_on_the_structures_mesh": -1.33, "parting_W1–F3_Å": 3.89, "forming_F3–Si9_Å": 1.61, "bonded": "W to 1 Si; Si to 1 Si; I to 1 Si"}}, "at_the_top": {"bonds_to_the_slab_Å": {"W1–Si(s)": [2.73], "Si9–Si(s)": [2.39], "I10–Si(s)": [2.78]}, "own_bonds_Å": {"W1–F2": 1.87, "W1–F3": 2.06, "W1–F4": 1.86, "W1–F5": 1.89, "W1–F6": 1.94, "W1–F7": 1.88, "I8–Si9": 2.46, "Si9–I10": 2.94, "Si9–I11": 2.45}, "bader_charge_e": -0.85, "bader_charges_e": {"W1": 2.94, "F2": -0.61, "F3": -0.73, "F4": -0.61, "F5": -0.6, "F6": -0.65, "F7": -0.57, "I8": -0.36, "Si9": 1.04, "I10": -0.33, "I11": -0.36}, "work_function_eV": {"clean": 4.64, "with_it": 5.33}, "largest_move_of_a_slab_atom_Å": 0.47, "wavenumbers_cm-1": "156i 15 20 24 25 34 39 42 50 62 64 66 71 89 92 112 120 162 192 233 250 259 294 326 358 383 396 404 521 599 622 644 658", "structure_Å": "W1 0.00 0.00 2.87; F2 -1.18 -1.43 2.63; F3 1.34 -1.33 2.03; F4 1.39 1.22 2.69; F5 0.95 -0.77 4.31; F6 -1.07 1.44 2.12; F7 -1.12 0.54 4.27; I8 4.32 -1.23 3.51; Si9 2.98 -2.98 2.41; I10 5.16 -4.94 2.52; I11 1.41 -4.22 3.82; Si(s) -0.16 0.03 0.14; Si(s) 2.88 -3.00 0.03; Si(s) 5.94 -5.97 0.06"}}, "notes": ["WF6* is taken as it lands from the gas, with no full bond from its W to the slab. A form with one may be much lower, and may be the one in which it lands on another face.", "SiFI3* is taken as it lands from the gas, with no full bond from its Si to the slab. A form with one may be much lower, and may be the one in which it lands on another face.", "Whatever has over nine atoms other than H is in a wider cell than the rest. Each energy is taken against its own cell's clean slab.", "Past the top further bonds part, to give WF5* + SiFI2* + I*, so the path doesn't end at the equation's products, and any backward rate follows only from detailed balance."], "run_times": ["a search for a fragment's poses with the learned potential PET-MAD (119 atoms): 1,240 s on 16 vCPUs (AMD EPYC).", "a search for a step's saddles with the learned potential PET-MAD (123 atoms): 3,322 s on 16 vCPUs (Intel Xeon).", "rev-vdW-DF2 search for a saddle and its ends in our DFT code, with the learned potential PET-MAD choosing the steps (123 atoms): 2,935 s on 16 vCPUs (Intel Xeon).", "rev-vdW-DF2 relaxation of a slab in our DFT code (112 atoms): 51 s on 16 vCPUs (AMD EPYC).", "rev-vdW-DF2 single point on a slab in our DFT code, with a search for lower electronic states, 3 runs (112 to 123 atoms): 35 to 741 s each on 16 vCPUs (AMD EPYC, Intel Xeon).", "r²SCAN+rVV10 single point on a slab in our DFT code, with a search for lower electronic states, 2 runs (112 to 123 atoms): 165 to 675 s each on 16 vCPUs (AMD EPYC, Intel Xeon).", "optB88-vdW single point on a slab in our DFT code, with a search for lower electronic states, 2 runs (112 to 123 atoms): 110 to 291 s each on 16 vCPUs (AMD EPYC, Intel Xeon).", "RPBE single point on a slab in our DFT code, with a search for lower electronic states, 2 runs (112 to 123 atoms): 62 to 115 s each on 16 vCPUs (AMD EPYC, Intel Xeon).", "searches for saddles and their ends with a learned potential, and not DFT (123 atoms): 44 s on one shared H100.", "rev-vdW-DF2 force constants of an adsorbate by finite differences in our DFT code, 2 runs (123 atoms): 513 to 956 s each on 16 vCPUs (AMD EPYC)."]}